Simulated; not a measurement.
{"formula": "SrAu11Ge", "space_group": "C2/m", "property": "Bader charges", "method": {"name": "r²SCAN, with Bader's analysis of the density", "program": "our DFT code", "known_error": "In our tests on over 100 crystals, our DFT code's and VASP's mean charges of an element differed by 0.01 e in the median, and by about 0.3 e at most, in perchlorates, where our DFT code's match a calculation with all the electrons."}, "notes": ["Sites are numbered by element in the order of the structure's list, and are given only where an element's atoms differ by 0.05 e or more.", "A Bader charge is not an oxidation state: in a salt it's usually smaller, and in an alloy it also counts how the atoms share the space.", "Our own script averages the atoms' charges, and gives any maximum of the density on a bond between two like atoms of a non-metal or metalloid to those atoms.", "Electrons between the atoms, as in an electride, count as an atom's unless the density has a maximum there.", "The values leave out spin–orbit coupling."], "structure": {"cell": {"a": 5.502, "b": 13.242, "c": 7.147, "beta": 104.87}, "sites": [["Sr", "2a", 0, 0, 0], ["Au", "2c", 0, 0, 0.5], ["Au", "4e", 0.25, 0.25, 0], ["Au", "8j", 0.0677, 0.3933, 0.2207], ["Au", "8j", 0.1224, 0.1829, 0.3474], ["Ge", "2d", 0, 0.5, 0.5]], "relaxed_in": "r²SCAN", "starting_structure": "a calculated one from the Alexandria database"}, "values": {"mean_charges_e": {"Sr": 1.52, "Au": -0.19, "Ge": 0.55}, "charges_of_unlike_sites_e": {"Au1": -0.27, "Au2": -0.13, "Au3": -0.26, "Au4": -0.13}, "mean_basin_volumes_Å3": {"Sr": 18.3, "Au": 19.9, "Ge": 14.5}}, "ground_state": {"method": "r²SCAN", "program": "our DFT code", "energy_above_hull_meV_per_atom": 36, "magnetic_order": "none"}, "run_times": {"this_property": ["Our DFT code, r²SCAN single point with Bader charges (13 atoms, 420 k-points): 18 s on 16 vCPUs (AMD EPYC)."]}}